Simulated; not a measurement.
{"material": "amorphous Y₀.₇Zr₀.₃O₁.₆₅ on GaN", "family": "amorphous insulators on GaN and silicon carbide", "design": {"channel": "GaN", "host": "Y", "guest": "Zr", "share": 0.3, "nitrogen": 0}, "what": "one periodic stack of amorphous Y₀.₇Zr₀.₃O₁.₆₅ and GaN(0001), with two interfaces", "formula": "Ga120Y28Zr12H18N120O75", "method": "Quenched from the melt with the learned potential PET-MAD, and partly relaxed in r²SCAN with the channel's inner planes held. The barriers use this stack's line-up, HSE06 edges for the channel, and dielectric-dependent PBE0 edges for the vibrating glass. The channel is two mirrored halves, whose backs are capped with hydrogen and face each other across a gap.", "check_against_measurements": {"summary": "Barriers for holes were compared with 18 photoemission values from three groups, mostly of simple oxides on GaN. A change of insulator within one group's values was 0.63 eV off, against 1.03 eV for predicting no change, but among the metal oxides alone it was hardly better than predicting no change. Barriers for electrons failed the same check (1.6 eV off, no better than no change), and oxynitrides, the interface's own dipole and the other properties are unchecked.", "properties": {"barrier for holes": {"bar": "missed, with an error in a change of 0.63 eV, where 0.5 was allowed and predicting no change gives 1.03", "least_change_taken_as_resolved": "0.65 eV"}}, "failed": {"barrier for electrons": "an error in a change of 1.63 eV, against a bar of 0.50 and 1.60 for predicting no change"}}, "known_limit": "Against 12 measured cases on GaN and SiC, ten of this method's conduction edges were within about 0.8 eV, as often high as low. MgO's was about 3 eV too low, and that of an oxide of Al and Ti 1.5 eV too high. So a change in the barrier for electrons between insulators was no better than predicting none.", "caveats": ["By our own rule, a cell is partly crystallised if its cations' strongest Bragg peak is over half a perfect crystal's. Glassy ones have 0.15 to 0.4 of it, and some lie between.", "The hybrid's gaps of these glasses can miss those of real films by about 2 eV either way. Silica's is 9.9 eV against a measured 8.9 (Afanas'ev and Stesmans, 2000), and MgO's barriers on GaN are 2.3 eV for holes and 0.1 for electrons, against a measured 1.2 and 2.8 (Supardan and colleagues, 2019)."], "quench_ps": 13.8, "partly_crystallised": false, "strongest_bragg_peak_of_the_cations": 0.321, "barriers_ev": {"electrons": 1.519, "holes": 1.358}, "r2scan_gap_at_one_k_point_ev": 2.038, "largest_force_left_ev_angstrom": 0.157, "structure_from_learned_potential": {"lattice_angstrom": [[9.567, 5.524, 0.0], [-9.567, 5.524, 0.0], [0.0, 0.0, 45.996]], "sites_fractional": [["Ga", 0.0122, 0.505, 0.6087], ["Ga", 0.1684, 0.8314, 0.611], ["Ga", 0.9966, 0.9935, 0.61], ["Ga", 0.1615, 0.3294, 0.6109], ["Ga", 0.3393, 0.6725, 0.6112], ["Ga", 0.3271, 0.1621, 0.6108], ["Ga", 0.4918, 0.4922, 0.6121], ["Ga", 0.6679, 0.8336, 0.6087], ["Ga", 0.4993, 0.0003, 0.6087], ["Ga", 0.6642, 0.3337, 0.6089], ["Ga", 0.84, 0.6602, 0.613], ["Ga", 0.8301, 0.1766, 0.6095], ["N", 0.1749, 0.6719, 0.5952], ["N", 0.3318, 0.9994, 0.5963], ["N", 0.1627, 0.1629, 0.5963], ["N", 0.3307, 0.4995, 0.5977], ["N", 0.5036, 0.8357, 0.5952], ["N", 0.494, 0.3304, 0.5965], ["N", 0.6671, 0.6607, 0.599], ["N", 0.8332, 0.0048, 0.597], ["N", 0.6626, 0.1673, 0.5949], ["N", 0.8376, 0.4976, 0.5963], ["N", 0.9989, 0.8277, 0.5967], ["N", 0.0015, 0.3342, 0.5952], ["Ga", 0.1682, 0.6679, 0.5534], ["Ga", 0.3327, 0.9999, 0.5538], ["Ga", 0.1663, 0.1663, 0.5539], ["Ga", 0.3329, 0.5001, 0.5545], ["Ga", 0.5, 0.8334, 0.5532], ["Ga", 0.4987, 0.3329, 0.5539], ["Ga", 0.667, 0.6649, 0.5547], ["Ga", 0.8338, 0.0012, 0.5539], ["Ga", 0.6663, 0.1667, 0.553], ["Ga", 0.8342, 0.5002, 0.5538], ["Ga", 0.9998, 0.832, 0.5541], ["Ga", 0.0006, 0.3335, 0.5532], ["N", 0.0, 0.5, 0.5396], ["N", 0.1667, 0.8333, 0.5396], ["N", 0.0, 0.0, 0.5396], ["N", 0.1667, 0.3333, 0.5396], ["N", 0.3333, 0.6667, 0.5396], ["N", 0.3333, 0.1667, 0.5396], ["N", 0.5, 0.5, 0.5396], ["N", 0.6667, 0.8333, 0.5396], ["N", 0.5, 0.0, 0.5396], ["N", 0.6667, 0.3333, 0.5396], ["N", 0.8333, 0.6667, 0.5396], ["N", 0.8333, 0.1667, 0.5396], ["Ga", 0.0, 0.5, 0.4971], ["Ga", 0.1667, 0.8333, 0.4971], ["Ga", 0.0, 0.0, 0.4971], ["Ga", 0.1667, 0.3333, 0.4971], ["Ga", 0.3333, 0.6667, 0.4971], ["Ga", 0.3333, 0.1667, 0.4971], ["Ga", 0.5, 0.5, 0.4971], ["Ga", 0.6667, 0.8333, 0.4971], ["Ga", 0.5, 0.0, 0.4971], ["Ga", 0.6667, 0.3333, 0.4971], ["Ga", 0.8333, 0.6667, 0.4971], ["Ga", 0.8333, 0.1667, 0.4971], ["N", 0.1667, 0.6667, 0.4832], ["N", 0.3333, 1.0, 0.4832], ["N", 0.1667, 0.1667, 0.4832], ["N", 0.3333, 0.5, 0.4832], ["N", 0.5, 0.8333, 0.4832], ["N", 0.5, 0.3333, 0.4832], ["N", 0.6667, 0.6667, 0.4832], ["N", 0.8333, 1.0, 0.4832], ["N", 0.6667, 0.1667, 0.4832], ["N", 0.8333, 0.5, 0.4832], ["N", 0.0, 0.8333, 0.4832], ["N", 1.0, 0.3333, 0.4832], ["Ga", 0.1667, 0.6667, 0.4406], ["Ga", 0.3333, 1.0, 0.4406], ["Ga", 0.1667, 0.1667, 0.4406], ["Ga", 0.3333, 0.5, 0.4406], ["Ga", 0.5, 0.8333, 0.4406], ["Ga", 0.5, 0.3333, 0.4406], ["Ga", 0.6667, 0.6667, 0.4406], ["Ga", 0.8333, 1.0, 0.4406], ["Ga", 0.6667, 0.1667, 0.4406], ["Ga", 0.8333, 0.5, 0.4406], ["Ga", 0.0, 0.8333, 0.4406], ["Ga", 1.0, 0.3333, 0.4406], ["N", 0.0, 0.5, 0.4267], ["N", 0.1667, 0.8333, 0.4267], ["N", 0.0, 0.0, 0.4267], ["N", 0.1667, 0.3333, 0.4267], ["N", 0.3333, 0.6667, 0.4267], ["N", 0.3333, 0.1667, 0.4267], ["N", 0.5, 0.5, 0.4267], ["N", 0.6667, 0.8333, 0.4267], ["N", 0.5, 0.0, 0.4267], ["N", 0.6667, 0.3333, 0.4267], ["N", 0.8333, 0.6667, 0.4267], ["N", 0.8333, 0.1667, 0.4267], ["Ga", 0.0, 0.5, 0.3841], ["Ga", 0.1667, 0.8333, 0.3841], ["Ga", 0.0, 0.0, 0.3841], ["Ga", 0.1667, 0.3333, 0.3841], ["Ga", 0.3333, 0.6667, 0.3841], ["Ga", 0.3333, 0.1667, 0.3841], ["Ga", 0.5, 0.5, 0.3841], ["Ga", 0.6667, 0.8333, 0.3841], ["Ga", 0.5, 0.0, 0.3841], ["Ga", 0.6667, 0.3333, 0.3841], ["Ga", 0.8333, 0.6667, 0.3841], ["Ga", 0.8333, 0.1667, 0.3841], ["N", 0.1667, 0.6667, 0.3702], ["N", 0.3333, 1.0, 0.3702], ["N", 0.1667, 0.1667, 0.3702], ["N", 0.3333, 0.5, 0.3702], ["N", 0.5, 0.8333, 0.3702], ["N", 0.5, 0.3333, 0.3702], ["N", 0.6667, 0.6667, 0.3702], ["N", 0.8333, 1.0, 0.3702], ["N", 0.6667, 0.1667, 0.3702], ["N", 0.8333, 0.5, 0.3702], ["N", 0.0, 0.8333, 0.3702], ["N", 1.0, 0.3333, 0.3702], ["H", 0.3333, 1.0, 0.3481], ["H", 0.1667, 0.1667, 0.3481], ["H", 0.3333, 0.5, 0.3481], ["H", 0.5, 0.8333, 0.3481], ["H", 0.6667, 0.6667, 0.3481], ["H", 0.6667, 0.1667, 0.3481], ["H", 0.8333, 0.5, 0.3481], ["H", 0.0, 0.8333, 0.3481], ["H", 1.0, 0.3333, 0.3481], ["Ga", 0.9983, 0.5, 0.0008], ["Ga", 0.1684, 0.8309, 0.0016], ["Ga", 0.0028, 0.0049, 0.0003], ["Ga", 0.1673, 0.3422, 0.9999], ["Ga", 0.3308, 0.6674, 0.998], ["Ga", 0.3331, 0.1712, 0.9997], ["Ga", 0.5033, 0.5007, 0.9995], ["Ga", 0.6696, 0.8339, 0.9972], ["Ga", 0.5021, 0.0023, 0.0076], ["Ga", 0.6667, 0.336, 0.0023], ["Ga", 0.8398, 0.6728, 0.0011], ["Ga", 0.835, 0.1665, 0.9983], ["N", 0.1667, 0.6646, 0.0148], ["N", 0.3343, 0.0027, 0.0138], ["N", 0.1671, 0.1719, 0.0139], ["N", 0.3392, 0.5067, 0.0133], ["N", 0.5023, 0.8336, 0.0127], ["N", 0.499, 0.3339, 0.0149], ["N", 0.6695, 0.6704, 0.0134], ["N", 0.8327, 0.9994, 0.0128], ["N", 0.6702, 0.1677, 0.0147], ["N", 0.8339, 0.504, 0.0146], ["N", 0.0057, 0.84, 0.0147], ["N", 0.9959, 0.3324, 0.0143], ["Ga", 0.1668, 0.6658, 0.0567], ["Ga", 0.3319, 0.0007, 0.0572], ["Ga", 0.1665, 0.1676, 0.0562], ["Ga", 0.3343, 0.5008, 0.0559], ["Ga", 0.5004, 0.8308, 0.0565], ["Ga", 0.4995, 0.3337, 0.0568], ["Ga", 0.6669, 0.6671, 0.056], ["Ga", 0.833, 0.9997, 0.0557], ["Ga", 0.6694, 0.1684, 0.0575], ["Ga", 0.8341, 0.5012, 0.0568], ["Ga", 0.0004, 0.8344, 0.0568], ["Ga", 0.9995, 0.333, 0.0563], ["N", 0.0, 0.5, 0.0704], ["N", 0.1667, 0.8333, 0.0704], ["N", 0.0, 0.0, 0.0704], ["N", 0.1667, 0.3333, 0.0704], ["N", 0.3333, 0.6667, 0.0704], ["N", 0.3333, 0.1667, 0.0704], ["N", 0.5, 0.5, 0.0704], ["N", 0.6667, 0.8333, 0.0704], ["N", 0.5, 0.0, 0.0704], ["N", 0.6667, 0.3333, 0.0704], ["N", 0.8333, 0.6667, 0.0704], ["N", 0.8333, 0.1667, 0.0704], ["Ga", 0.0, 0.5, 0.1129], ["Ga", 0.1667, 0.8333, 0.1129], ["Ga", 0.0, 0.0, 0.1129], ["Ga", 0.1667, 0.3333, 0.1129], ["Ga", 0.3333, 0.6667, 0.1129], ["Ga", 0.3333, 0.1667, 0.1129], ["Ga", 0.5, 0.5, 0.1129], ["Ga", 0.6667, 0.8333, 0.1129], ["Ga", 0.5, 0.0, 0.1129], ["Ga", 0.6667, 0.3333, 0.1129], ["Ga", 0.8333, 0.6667, 0.1129], ["Ga", 0.8333, 0.1667, 0.1129], ["N", 0.1667, 0.6667, 0.1268], ["N", 0.3333, 1.0, 0.1268], ["N", 0.1667, 0.1667, 0.1268], ["N", 0.3333, 0.5, 0.1268], ["N", 0.5, 0.8333, 0.1268], ["N", 0.5, 0.3333, 0.1268], ["N", 0.6667, 0.6667, 0.1268], ["N", 0.8333, 1.0, 0.1268], ["N", 0.6667, 0.1667, 0.1268], ["N", 0.8333, 0.5, 0.1268], ["N", 0.0, 0.8333, 0.1268], ["N", 1.0, 0.3333, 0.1268], ["Ga", 0.1667, 0.6667, 0.1694], ["Ga", 0.3333, 1.0, 0.1694], ["Ga", 0.1667, 0.1667, 0.1694], ["Ga", 0.3333, 0.5, 0.1694], ["Ga", 0.5, 0.8333, 0.1694], ["Ga", 0.5, 0.3333, 0.1694], ["Ga", 0.6667, 0.6667, 0.1694], ["Ga", 0.8333, 1.0, 0.1694], ["Ga", 0.6667, 0.1667, 0.1694], ["Ga", 0.8333, 0.5, 0.1694], ["Ga", 0.0, 0.8333, 0.1694], ["Ga", 1.0, 0.3333, 0.1694], ["N", 0.0, 0.5, 0.1833], ["N", 0.1667, 0.8333, 0.1833], ["N", 0.0, 0.0, 0.1833], ["N", 0.1667, 0.3333, 0.1833], ["N", 0.3333, 0.6667, 0.1833], ["N", 0.3333, 0.1667, 0.1833], ["N", 0.5, 0.5, 0.1833], ["N", 0.6667, 0.8333, 0.1833], ["N", 0.5, 0.0, 0.1833], ["N", 0.6667, 0.3333, 0.1833], ["N", 0.8333, 0.6667, 0.1833], ["N", 0.8333, 0.1667, 0.1833], ["Ga", 0.0, 0.5, 0.2259], ["Ga", 0.1667, 0.8333, 0.2259], ["Ga", 0.0, 0.0, 0.2259], ["Ga", 0.1667, 0.3333, 0.2259], ["Ga", 0.3333, 0.6667, 0.2259], ["Ga", 0.3333, 0.1667, 0.2259], ["Ga", 0.5, 0.5, 0.2259], ["Ga", 0.6667, 0.8333, 0.2259], ["Ga", 0.5, 0.0, 0.2259], ["Ga", 0.6667, 0.3333, 0.2259], ["Ga", 0.8333, 0.6667, 0.2259], ["Ga", 0.8333, 0.1667, 0.2259], ["N", 0.1667, 0.6667, 0.2398], ["N", 0.3333, 1.0, 0.2398], ["N", 0.1667, 0.1667, 0.2398], ["N", 0.3333, 0.5, 0.2398], ["N", 0.5, 0.8333, 0.2398], ["N", 0.5, 0.3333, 0.2398], ["N", 0.6667, 0.6667, 0.2398], ["N", 0.8333, 1.0, 0.2398], ["N", 0.6667, 0.1667, 0.2398], ["N", 0.8333, 0.5, 0.2398], ["N", 0.0, 0.8333, 0.2398], ["N", 1.0, 0.3333, 0.2398], ["H", 0.3333, 1.0, 0.262], ["H", 0.1667, 0.1667, 0.262], ["H", 0.3333, 0.5, 0.262], ["H", 0.5, 0.8333, 0.262], ["H", 0.6667, 0.6667, 0.262], ["H", 0.6667, 0.1667, 0.262], ["H", 0.8333, 0.5, 0.262], ["H", 0.0, 0.8333, 0.262], ["H", 1.0, 0.3333, 0.262], ["O", 0.6303, 0.2396, 0.9033], ["O", 0.987, 0.4405, 0.9028], ["O", 0.7189, 0.4119, 0.8181], ["Zr", 0.7644, 0.8671, 0.7355], ["Y", 0.7156, 0.4323, 0.8663], ["Zr", 0.045, 0.8615, 0.9375], ["O", 0.9817, 0.2316, 0.8237], ["O", 0.5627, 0.5024, 0.8506], ["Y", 0.7511, 0.5352, 0.743], ["O", 0.8837, 0.0294, 0.7627], ["O", 0.7373, 0.6173, 0.7859], ["O", 0.8593, 0.8219, 0.9079], ["Y", 0.4297, 0.5743, 0.7449], ["Y", 0.0347, 0.8327, 0.8715], ["O", 0.0181, 0.5016, 0.802], ["O", 0.3972, 0.8915, 0.8949], ["O", 0.8345, 0.6298, 0.6537], ["Y", 0.9571, 0.0203, 0.8075], ["O", 0.2117, 0.8671, 0.7148], ["O", 0.1648, 0.3675, 0.9613], ["O", 0.1727, 0.1048, 0.7578], ["O", 0.0774, 0.7309, 0.9087], ["O", 0.6728, 0.9611, 0.8966], ["O", 0.254, 0.3197, 0.8467], ["Y", 0.2911, 0.7375, 0.861], ["O", 0.2831, 0.4107, 0.7153], ["O", 0.1477, 0.0194, 0.9055], ["Y", 0.1743, 0.2188, 0.9359], ["Y", 0.9268, 0.1154, 0.671], ["Y", 0.0749, 0.2115, 0.7369], ["O", 0.1718, 0.8304, 0.6512], ["O", 0.976, 0.9668, 0.6498], ["O", 0.2853, 0.6124, 0.9038], ["Zr", 0.6919, 0.649, 0.9346], ["O", 0.8222, 0.1521, 0.9581], ["O", 0.4013, 0.1271, 0.8583], ["Y", 0.298, 0.999, 0.8158], ["Y", 0.1329, 0.9645, 0.6787], ["Y", 0.8601, 0.4179, 0.6712], ["O", 0.0252, 0.5362, 0.7095], ["O", 0.8662, 0.7108, 0.9612], ["O", 0.0116, 0.0132, 0.9589], ["Y", 0.4813, 0.7919, 0.9229], ["Zr", 0.7326, 0.2043, 0.7315], ["Y", 0.1862, 0.4276, 0.8098], ["O", 0.7323, 0.9409, 0.6999], ["O", 0.1474, 0.7876, 0.8391], ["O", 0.554, 0.0463, 0.7084], ["O", 0.1637, 0.819, 0.9619], ["O", 0.6915, 0.3415, 0.7092], ["O", 0.4722, 0.475, 0.6542], ["O", 0.3213, 0.6938, 0.9589], ["Zr", 0.2557, 0.1679, 0.8697], ["Zr", 0.2964, 0.3176, 0.6788], ["O", 0.4201, 0.2393, 0.8011], ["O", 0.5589, 0.6576, 0.9046], ["Y", 0.3956, 0.199, 0.7528], ["O", 0.9037, 0.2248, 0.7122], ["O", 0.1098, 0.142, 0.6955], ["O", 0.3819, 0.2211, 0.7054], ["O", 0.9907, 0.6699, 0.7595], ["Zr", 0.1384, 0.6103, 0.931], ["Zr", 0.9922, 0.317, 0.8683], ["O", 0.449, 0.9215, 0.8291], ["Y", 0.5109, 0.1798, 0.6761], ["Zr", 0.0657, 0.5317, 0.7526], ["Zr", 0.5389, 0.8772, 0.6742], ["Y", 0.8176, 0.3215, 0.9344], ["O", 0.8473, 0.6648, 0.8537], ["O", 0.3287, 0.1817, 0.9602], ["O", 0.2752, 0.6634, 0.7597], ["O", 0.5052, 0.0067, 0.6495], ["Y", 0.9361, 0.6513, 0.8079], ["Zr", 0.1014, 0.8866, 0.7512], ["O", 0.4722, 0.7006, 0.8505], ["O", 0.7962, 0.2702, 0.8558], ["O", 0.6451, 0.1152, 0.7695], ["O", 0.6994, 0.5032, 0.9115], ["Y", 0.5429, 0.8028, 0.8074], ["O", 0.3137, 0.1521, 0.6518], ["O", 0.6665, 0.8258, 0.9562], ["O", 0.0497, 0.5259, 0.648], ["O", 0.6589, 0.3384, 0.6486], ["O", 0.3152, 0.971, 0.7688], ["O", 0.83, 0.2149, 0.6491], ["O", 0.0086, 0.1923, 0.8991], ["O", 0.8353, 0.3839, 0.758], ["Y", 0.6906, 0.7396, 0.864], ["O", 0.5776, 0.8061, 0.7586], ["O", 0.6556, 0.6524, 0.7189], ["O", 0.165, 0.496, 0.8542], ["O", 0.9438, 0.86, 0.724], ["O", 0.6606, 0.8251, 0.6495], ["Y", 0.8145, 0.2904, 0.8026], ["O", 0.4107, 0.7502, 0.7054], ["Zr", 0.5512, 0.4496, 0.8041], ["Y", 0.5133, 0.3081, 0.9322], ["Y", 0.4169, 0.8822, 0.7419], ["O", 0.371, 0.7125, 0.6505], ["O", 0.6625, 0.3153, 0.9635], ["Y", 0.3728, 0.5007, 0.8755], ["O", 0.0425, 0.8808, 0.7944], ["O", 0.1092, 0.3768, 0.7656], ["O", 0.5251, 0.4262, 0.7572], ["O", 0.9866, 0.4987, 0.9608], ["O", 0.1447, 0.3015, 0.6508], ["O", 0.3466, 0.3176, 0.9036], ["O", 0.7503, 0.8824, 0.8262], ["Y", 0.6693, 0.6506, 0.6703], ["Y", 0.1959, 0.683, 0.6793], ["O", 0.1036, 0.0226, 0.8442], ["Y", 0.5664, 0.0629, 0.8724], ["Y", 0.8369, 0.0083, 0.9256], ["O", 0.4259, 0.5506, 0.7961], ["O", 0.5398, 0.5014, 0.9602]]}, "structure_after_r2scan": {"lattice_angstrom": [[9.567, 5.524, 0.0], [-9.567, 5.524, 0.0], [0.0, 0.0, 45.996]], "sites_fractional": [["Ga", 0.0014, 0.4995, 0.6094], ["Ga", 0.1663, 0.8288, 0.6116], ["Ga", 0.9992, 0.9914, 0.6089], ["Ga", 0.1632, 0.3321, 0.6102], ["Ga", 0.3355, 0.6679, 0.6099], ["Ga", 0.329, 0.1626, 0.6104], ["Ga", 0.4922, 0.4905, 0.6125], ["Ga", 0.6651, 0.8303, 0.6082], ["Ga", 0.5, 0.9984, 0.6095], ["Ga", 0.6672, 0.3315, 0.6114], ["Ga", 0.8354, 0.6621, 0.6123], ["Ga", 0.8325, 0.1668, 0.6085], ["N", 0.1687, 0.6659, 0.596], ["N", 0.3319, 0.9975, 0.5969], ["N", 0.164, 0.1642, 0.5963], ["N", 0.3331, 0.4991, 0.5968], ["N", 0.5009, 0.8337, 0.5953], ["N", 0.4981, 0.3296, 0.5973], ["N", 0.663, 0.6594, 0.5979], ["N", 0.8333, 0.9978, 0.596], ["N", 0.6648, 0.1648, 0.5958], ["N", 0.8324, 0.4965, 0.5964], ["N", 0.9999, 0.8255, 0.5958], ["N", 0.9996, 0.3323, 0.5954], ["Ga", 0.167, 0.667, 0.5538], ["Ga", 0.3327, 0.9994, 0.5541], ["Ga", 0.1665, 0.1666, 0.5538], ["Ga", 0.3338, 0.5001, 0.5541], ["Ga", 0.4999, 0.8336, 0.5532], ["Ga", 0.5001, 0.3332, 0.5544], ["Ga", 0.6662, 0.6646, 0.5545], ["Ga", 0.8336, 1.0, 0.5535], ["Ga", 0.6662, 0.1668, 0.5536], ["Ga", 0.8331, 0.4997, 0.5541], ["Ga", 0.9999, 0.8314, 0.5538], ["Ga", 0.0005, 0.3337, 0.5534], ["N", 0.0, 0.5, 0.5396], ["N", 0.1667, 0.8333, 0.5396], ["N", 0.0, 0.0, 0.5396], ["N", 0.1667, 0.3333, 0.5396], ["N", 0.3333, 0.6667, 0.5396], ["N", 0.3333, 0.1667, 0.5396], ["N", 0.5, 0.5, 0.5396], ["N", 0.6667, 0.8333, 0.5396], ["N", 0.5, 0.0, 0.5396], ["N", 0.6667, 0.3333, 0.5396], ["N", 0.8333, 0.6667, 0.5396], ["N", 0.8333, 0.1667, 0.5396], ["Ga", 0.0, 0.5, 0.4971], ["Ga", 0.1667, 0.8333, 0.4971], ["Ga", 0.0, 0.0, 0.4971], ["Ga", 0.1667, 0.3333, 0.4971], ["Ga", 0.3333, 0.6667, 0.4971], ["Ga", 0.3333, 0.1667, 0.4971], ["Ga", 0.5, 0.5, 0.4971], ["Ga", 0.6667, 0.8333, 0.4971], ["Ga", 0.5, 0.0, 0.4971], ["Ga", 0.6667, 0.3333, 0.4971], ["Ga", 0.8333, 0.6667, 0.4971], ["Ga", 0.8333, 0.1667, 0.4971], ["N", 0.1667, 0.6667, 0.4832], ["N", 0.3333, 1.0, 0.4832], ["N", 0.1667, 0.1667, 0.4832], ["N", 0.3333, 0.5, 0.4832], ["N", 0.5, 0.8333, 0.4832], ["N", 0.5, 0.3333, 0.4832], ["N", 0.6667, 0.6667, 0.4832], ["N", 0.8333, 1.0, 0.4832], ["N", 0.6667, 0.1667, 0.4832], ["N", 0.8333, 0.5, 0.4832], ["N", 0.0, 0.8333, 0.4832], ["N", 1.0, 0.3333, 0.4832], ["Ga", 0.1667, 0.6667, 0.4406], ["Ga", 0.3333, 1.0, 0.4406], ["Ga", 0.1667, 0.1667, 0.4406], ["Ga", 0.3333, 0.5, 0.4406], ["Ga", 0.5, 0.8333, 0.4406], ["Ga", 0.5, 0.3333, 0.4406], ["Ga", 0.6667, 0.6667, 0.4406], ["Ga", 0.8333, 1.0, 0.4406], ["Ga", 0.6667, 0.1667, 0.4406], ["Ga", 0.8333, 0.5, 0.4406], ["Ga", 0.0, 0.8333, 0.4406], ["Ga", 1.0, 0.3333, 0.4406], ["N", 0.0, 0.5, 0.4267], ["N", 0.1667, 0.8333, 0.4267], ["N", 0.0, 0.0, 0.4267], ["N", 0.1667, 0.3333, 0.4267], ["N", 0.3333, 0.6667, 0.4267], ["N", 0.3333, 0.1667, 0.4267], ["N", 0.5, 0.5, 0.4267], ["N", 0.6667, 0.8333, 0.4267], ["N", 0.5, 0.0, 0.4267], ["N", 0.6667, 0.3333, 0.4267], ["N", 0.8333, 0.6667, 0.4267], ["N", 0.8333, 0.1667, 0.4267], ["Ga", 0.0, 0.5, 0.3841], ["Ga", 0.1667, 0.8333, 0.3841], ["Ga", 0.0, 0.0, 0.3841], ["Ga", 0.1667, 0.3333, 0.3841], ["Ga", 0.3333, 0.6667, 0.3841], ["Ga", 0.3333, 0.1667, 0.3841], ["Ga", 0.5, 0.5, 0.3841], ["Ga", 0.6667, 0.8333, 0.3841], ["Ga", 0.5, 0.0, 0.3841], ["Ga", 0.6667, 0.3333, 0.3841], ["Ga", 0.8333, 0.6667, 0.3841], ["Ga", 0.8333, 0.1667, 0.3841], ["N", 0.1667, 0.6667, 0.3702], ["N", 0.3333, 1.0, 0.3702], ["N", 0.1667, 0.1667, 0.3702], ["N", 0.3333, 0.5, 0.3702], ["N", 0.5, 0.8333, 0.3702], ["N", 0.5, 0.3333, 0.3702], ["N", 0.6667, 0.6667, 0.3702], ["N", 0.8333, 1.0, 0.3702], ["N", 0.6667, 0.1667, 0.3702], ["N", 0.8333, 0.5, 0.3702], ["N", 0.0, 0.8333, 0.3702], ["N", 1.0, 0.3333, 0.3702], ["H", 0.3333, 1.0, 0.3481], ["H", 0.1667, 0.1667, 0.3481], ["H", 0.3333, 0.5, 0.3481], ["H", 0.5, 0.8333, 0.3481], ["H", 0.6667, 0.6667, 0.3481], ["H", 0.6667, 0.1667, 0.3481], ["H", 0.8333, 0.5, 0.3481], ["H", 0.0, 0.8333, 0.3481], ["H", 1.0, 0.3333, 0.3481], ["Ga", 0.9972, 0.5003, 0.9998], ["Ga", 0.1692, 0.8342, 0.0018], ["Ga", 0.0024, 0.004, 0.9995], ["Ga", 0.1668, 0.3433, 0.9989], ["Ga", 0.3286, 0.6674, 0.997], ["Ga", 0.3327, 0.172, 0.9993], ["Ga", 0.5035, 0.5018, 0.9987], ["Ga", 0.6682, 0.833, 0.9966], ["Ga", 0.5019, 0.0035, 0.0073], ["Ga", 0.666, 0.3355, 0.0017], ["Ga", 0.8387, 0.6726, 0.0002], ["Ga", 0.8353, 0.1661, 0.9983], ["N", 0.1657, 0.6655, 0.0142], ["N", 0.3355, 0.0054, 0.0144], ["N", 0.166, 0.1725, 0.0134], ["N", 0.3386, 0.5072, 0.0126], ["N", 0.5006, 0.8335, 0.012], ["N", 0.4991, 0.3353, 0.0145], ["N", 0.6692, 0.6705, 0.0131], ["N", 0.8321, 0.9984, 0.0126], ["N", 0.6708, 0.1683, 0.0146], ["N", 0.8332, 0.504, 0.0141], ["N", 0.0038, 0.8393, 0.0145], ["N", 0.9964, 0.3337, 0.0139], ["Ga", 0.1665, 0.6656, 0.0563], ["Ga", 0.3321, 0.0013, 0.0573], ["Ga", 0.1662, 0.1678, 0.0558], ["Ga", 0.3342, 0.5008, 0.0554], ["Ga", 0.5001, 0.8306, 0.0561], ["Ga", 0.4994, 0.334, 0.0564], ["Ga", 0.6669, 0.667, 0.0556], ["Ga", 0.833, 0.9995, 0.0555], ["Ga", 0.6695, 0.1686, 0.0573], ["Ga", 0.8341, 0.5013, 0.0564], ["Ga", 0.9998, 0.8343, 0.0566], ["Ga", 0.9997, 0.3333, 0.056], ["N", 0.0, 0.5, 0.0704], ["N", 0.1667, 0.8333, 0.0704], ["N", 0.0, 0.0, 0.0704], ["N", 0.1667, 0.3333, 0.0704], ["N", 0.3333, 0.6667, 0.0704], ["N", 0.3333, 0.1667, 0.0704], ["N", 0.5, 0.5, 0.0704], ["N", 0.6667, 0.8333, 0.0704], ["N", 0.5, 0.0, 0.0704], ["N", 0.6667, 0.3333, 0.0704], ["N", 0.8333, 0.6667, 0.0704], ["N", 0.8333, 0.1667, 0.0704], ["Ga", 0.0, 0.5, 0.1129], ["Ga", 0.1667, 0.8333, 0.1129], ["Ga", 0.0, 0.0, 0.1129], ["Ga", 0.1667, 0.3333, 0.1129], ["Ga", 0.3333, 0.6667, 0.1129], ["Ga", 0.3333, 0.1667, 0.1129], ["Ga", 0.5, 0.5, 0.1129], ["Ga", 0.6667, 0.8333, 0.1129], ["Ga", 0.5, 0.0, 0.1129], ["Ga", 0.6667, 0.3333, 0.1129], ["Ga", 0.8333, 0.6667, 0.1129], ["Ga", 0.8333, 0.1667, 0.1129], ["N", 0.1667, 0.6667, 0.1268], ["N", 0.3333, 1.0, 0.1268], ["N", 0.1667, 0.1667, 0.1268], ["N", 0.3333, 0.5, 0.1268], ["N", 0.5, 0.8333, 0.1268], ["N", 0.5, 0.3333, 0.1268], ["N", 0.6667, 0.6667, 0.1268], ["N", 0.8333, 1.0, 0.1268], ["N", 0.6667, 0.1667, 0.1268], ["N", 0.8333, 0.5, 0.1268], ["N", 0.0, 0.8333, 0.1268], ["N", 1.0, 0.3333, 0.1268], ["Ga", 0.1667, 0.6667, 0.1694], ["Ga", 0.3333, 1.0, 0.1694], ["Ga", 0.1667, 0.1667, 0.1694], ["Ga", 0.3333, 0.5, 0.1694], ["Ga", 0.5, 0.8333, 0.1694], ["Ga", 0.5, 0.3333, 0.1694], ["Ga", 0.6667, 0.6667, 0.1694], ["Ga", 0.8333, 1.0, 0.1694], ["Ga", 0.6667, 0.1667, 0.1694], ["Ga", 0.8333, 0.5, 0.1694], ["Ga", 0.0, 0.8333, 0.1694], ["Ga", 1.0, 0.3333, 0.1694], ["N", 0.0, 0.5, 0.1833], ["N", 0.1667, 0.8333, 0.1833], ["N", 0.0, 0.0, 0.1833], ["N", 0.1667, 0.3333, 0.1833], ["N", 0.3333, 0.6667, 0.1833], ["N", 0.3333, 0.1667, 0.1833], ["N", 0.5, 0.5, 0.1833], ["N", 0.6667, 0.8333, 0.1833], ["N", 0.5, 0.0, 0.1833], ["N", 0.6667, 0.3333, 0.1833], ["N", 0.8333, 0.6667, 0.1833], ["N", 0.8333, 0.1667, 0.1833], ["Ga", 0.0, 0.5, 0.2259], ["Ga", 0.1667, 0.8333, 0.2259], ["Ga", 0.0, 0.0, 0.2259], ["Ga", 0.1667, 0.3333, 0.2259], ["Ga", 0.3333, 0.6667, 0.2259], ["Ga", 0.3333, 0.1667, 0.2259], ["Ga", 0.5, 0.5, 0.2259], ["Ga", 0.6667, 0.8333, 0.2259], ["Ga", 0.5, 0.0, 0.2259], ["Ga", 0.6667, 0.3333, 0.2259], ["Ga", 0.8333, 0.6667, 0.2259], ["Ga", 0.8333, 0.1667, 0.2259], ["N", 0.1667, 0.6667, 0.2398], ["N", 0.3333, 1.0, 0.2398], ["N", 0.1667, 0.1667, 0.2398], ["N", 0.3333, 0.5, 0.2398], ["N", 0.5, 0.8333, 0.2398], ["N", 0.5, 0.3333, 0.2398], ["N", 0.6667, 0.6667, 0.2398], ["N", 0.8333, 1.0, 0.2398], ["N", 0.6667, 0.1667, 0.2398], ["N", 0.8333, 0.5, 0.2398], ["N", 0.0, 0.8333, 0.2398], ["N", 1.0, 0.3333, 0.2398], ["H", 0.3333, 1.0, 0.262], ["H", 0.1667, 0.1667, 0.262], ["H", 0.3333, 0.5, 0.262], ["H", 0.5, 0.8333, 0.262], ["H", 0.6667, 0.6667, 0.262], ["H", 0.6667, 0.1667, 0.262], ["H", 0.8333, 0.5, 0.262], ["H", 0.0, 0.8333, 0.262], ["H", 1.0, 0.3333, 0.262], ["O", 0.6258, 0.2418, 0.9032], ["O", 0.9894, 0.4234, 0.9032], ["O", 0.7108, 0.394, 0.8179], ["Zr", 0.7438, 0.8229, 0.7392], ["Y", 0.7036, 0.4161, 0.8662], ["Zr", 0.0453, 0.8548, 0.9371], ["O", 0.9761, 0.2196, 0.8238], ["O", 0.5537, 0.4864, 0.8488], ["Y", 0.729, 0.4863, 0.7424], ["O", 0.8512, 0.9996, 0.7625], ["O", 0.7138, 0.5911, 0.7843], ["O", 0.8562, 0.8178, 0.9065], ["Y", 0.4174, 0.5382, 0.7467], ["Y", 0.0334, 0.8161, 0.8706], ["O", 0.0024, 0.4823, 0.8008], ["O", 0.3872, 0.8788, 0.8931], ["O", 0.8206, 0.6461, 0.6519], ["Y", 0.9706, 0.0181, 0.8051], ["O", 0.1792, 0.8131, 0.7155], ["O", 0.1633, 0.3678, 0.96], ["O", 0.1356, 0.0798, 0.7631], ["O", 0.0715, 0.7164, 0.9096], ["O", 0.6652, 0.9736, 0.9004], ["O", 0.2346, 0.3035, 0.8475], ["Y", 0.2976, 0.7294, 0.8578], ["O", 0.2815, 0.3591, 0.7192], ["O", 0.1446, 0.007, 0.9044], ["Y", 0.1708, 0.2148, 0.9356], ["Y", 0.8715, 0.0317, 0.6725], ["Y", 0.0474, 0.1754, 0.7349], ["O", 0.1714, 0.8245, 0.6518], ["O", 0.9847, 0.9579, 0.648], ["O", 0.2877, 0.6052, 0.9012], ["Zr", 0.6919, 0.6519, 0.9327], ["O", 0.8247, 0.1505, 0.9581], ["O", 0.4016, 0.1309, 0.8587], ["Y", 0.2987, 0.992, 0.8167], ["Y", 0.1323, 0.9545, 0.6811], ["Y", 0.8567, 0.345, 0.6761], ["O", 0.0165, 0.4883, 0.7099], ["O", 0.8632, 0.7064, 0.9602], ["O", 0.0099, 0.0095, 0.9582], ["Y", 0.4766, 0.7875, 0.9222], ["Zr", 0.7051, 0.1512, 0.7367], ["Y", 0.1746, 0.4146, 0.8079], ["O", 0.6939, 0.8712, 0.7018], ["O", 0.1464, 0.774, 0.8378], ["O", 0.5315, 0.0013, 0.7113], ["O", 0.1767, 0.8456, 0.9626], ["O", 0.6683, 0.2887, 0.7116], ["O", 0.4726, 0.4683, 0.6545], ["O", 0.3138, 0.6865, 0.9575], ["Zr", 0.2461, 0.156, 0.8703], ["Zr", 0.2802, 0.2986, 0.6766], ["O", 0.4111, 0.21, 0.7998], ["O", 0.5609, 0.6622, 0.9013], ["Y", 0.3544, 0.1742, 0.7523], ["O", 0.8596, 0.1721, 0.7109], ["O", 0.087, 0.132, 0.6909], ["O", 0.3265, 0.1281, 0.7057], ["O", 0.963, 0.6358, 0.7569], ["Zr", 0.1343, 0.5893, 0.9288], ["Zr", 0.9954, 0.3039, 0.8674], ["O", 0.4549, 0.9313, 0.8305], ["Y", 0.5014, 0.1572, 0.6782], ["Zr", 0.0418, 0.4948, 0.7535], ["Zr", 0.5125, 0.8477, 0.6752], ["Y", 0.8119, 0.3127, 0.934], ["O", 0.8423, 0.6492, 0.8527], ["O", 0.3277, 0.1854, 0.9599], ["O", 0.251, 0.6161, 0.7612], ["O", 0.5042, 0.9952, 0.6507], ["Y", 0.9113, 0.623, 0.8073], ["Zr", 0.0767, 0.8532, 0.7517], ["O", 0.4763, 0.6959, 0.8433], ["O", 0.7967, 0.2612, 0.8568], ["O", 0.6436, 0.0712, 0.7781], ["O", 0.6924, 0.5031, 0.9096], ["Y", 0.58, 0.8614, 0.8052], ["O", 0.3182, 0.158, 0.6513], ["O", 0.6631, 0.8215, 0.9554], ["O", 0.0119, 0.5035, 0.6491], ["O", 0.669, 0.3159, 0.6512], ["O", 0.2876, 0.944, 0.7678], ["O", 0.8368, 0.1733, 0.6486], ["O", 0.0095, 0.1775, 0.898], ["O", 0.8121, 0.3404, 0.7587], ["Y", 0.6857, 0.7243, 0.8598], ["O", 0.5556, 0.7728, 0.7598], ["O", 0.6516, 0.6178, 0.7209], ["O", 0.1606, 0.4885, 0.8523], ["O", 0.9468, 0.8695, 0.7222], ["O", 0.6592, 0.8297, 0.6492], ["Y", 0.8079, 0.2684, 0.8054], ["O", 0.3788, 0.7078, 0.7048], ["Zr", 0.5358, 0.4204, 0.8034], ["Y", 0.5108, 0.3124, 0.9323], ["Y", 0.3692, 0.829, 0.7411], ["O", 0.3558, 0.6996, 0.6496], ["O", 0.6586, 0.3103, 0.963], ["Y", 0.3713, 0.4928, 0.8731], ["O", 0.0015, 0.8415, 0.7923], ["O", 0.0671, 0.3298, 0.7653], ["O", 0.515, 0.388, 0.7559], ["O", 0.9822, 0.4949, 0.9599], ["O", 0.171, 0.3388, 0.65], ["O", 0.3416, 0.3133, 0.9029], ["O", 0.7657, 0.8903, 0.8265], ["Y", 0.6596, 0.6461, 0.6726], ["Y", 0.1692, 0.6543, 0.6785], ["O", 0.1114, 0.0071, 0.8417], ["Y", 0.5582, 0.0605, 0.8741], ["Y", 0.8343, 0.0022, 0.9256], ["O", 0.3875, 0.4767, 0.7926], ["O", 0.5398, 0.5047, 0.9592]]}, "definitions": "The barrier for holes is the channel's valence edge less the insulator's, and that for electrons is the insulator's conduction edge less the channel's. By our own rule, the glass's valence edge passes over one filled level for every 20 anions, which in oxides usually puts it 0.2 to 0.7 eV under the highest, and with nitrogen can put it further. Its conduction edge passes over up to as many empty levels that are spread over fewer than ten atoms.", "run_times": ["r²SCAN and HSE06 on the channel's crystal (4 atoms): 11 s on 16 vCPUs (Intel Xeon).", "melt, quench and vibrations of the glass with PET-MAD, 6 runs (98 atoms): 1,967 to 2,085 s each on 4 vCPUs (AMD EPYC).", "r²SCAN relaxation of the glass in the DFT code, 6 runs (98 atoms): 103 to 769 s each on 16 vCPUs (AMD EPYC, Intel Xeon).", "levels of the glass in the DFT code, once with HSE06 and twice with dielectric-dependent PBE0, 6 runs (98 atoms): 238 to 758 s each on 16 vCPUs (AMD EPYC, Intel Xeon).", "melt and quench of the insulator on the channel with PET-MAD, 10 runs (283 atoms): 1,321 to 1,735 s each on 16 vCPUs (AMD EPYC).", "r²SCAN relaxation of the stack in the DFT code, 10 runs (373 atoms): 359 to 1,157 s each on 16 vCPUs (AMD EPYC, Intel Xeon)."]}